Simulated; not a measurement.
{"formula": "Ag6RuCl12", "space_group": "R-3", "property": "plasma frequency and Fermi velocity", "method": {"name": "r²SCAN+rVV10", "program": "The DFT code and BoltzTraP2 26.3.1", "known_error": "In our tests on 28 metals, its plasma frequencies missed the measured ones by 13% in the median and were mostly too high, most of all in the magnets Fe and FeSn, at 1.7 and 2.6 times the measured."}, "notes": ["BoltzTraP2 interpolated the bands from 742 irreducible k-points. The sums over the Fermi surface are at 300 K, without spin–orbit coupling. The plasma frequency is Drude's, unscreened. All electrons are taken to have one mean free path λ, which isn't calculated. Correlations that make electrons heavier are left out.", "These are the figures of the magnetic order that is given, and can change much with that order.", "The remaining notes are on the crystal's structure and ground state.", "Without a U, r²SCAN+rVV10 can turn an insulating oxide or halide with moments into a metal.", "r²SCAN+rVV10 can give a metal moments that are too large, or that the real one lacks, and can choose the wrong order."], "caution": "The crystal's structure or ground state is in some doubt; see the notes after the results.", "structure": {"cell": {"a": 11.293, "c": 11.632}, "sites": [["Ag", "18f", 0.0273, 0.2607, 0.6384], ["Ru", "3a", 0, 0, 0], ["Cl", "18f", 0.011, 0.2035, 0.3833], ["Cl", "18f", 0.029, 0.1811, 0.8859]], "relaxed_in": "r²SCAN+rVV10", "starting_structure": "a calculated one from the Alexandria database"}, "values": {"plasma_frequency_eV": 0.69, "rms_fermi_velocity_1e5_m_per_s": 1.32, "resistivity_times_mean_free_path_1e-16_ohm_m2": 153, "lowest_plasma_frequency_eV": 0.23, "highest_plasma_frequency_eV": 0.83, "resistivity_times_mean_free_path_along_best_axis_1e-16_ohm_m2": 108, "resistivity_times_mean_free_path_along_worst_axis_1e-16_ohm_m2": 965, "spin_polarisation_of_current_percent": -1}, "ground_state": {"method": "r²SCAN+rVV10", "program": "dft", "energy_above_hull_meV_per_atom": 8, "magnetic_order": "ferromagnetic", "kind_of_order_is_decided_in_this_method": false}, "notes_on_the_results": {"notes": ["The plasma frequency is 0.83 eV in the ab plane and 0.23 along c, with a root mean square of 0.69.", "The resistivity times λ is 108 × 10⁻¹⁶ Ω m² in the ab plane and 965 along c, with a harmonic mean of 153.", "The mean plasma frequency is 0.49 eV for the majority spin and 0.49 eV for the minority spin, which add in squares. In these sums the two spins have 0.16 and 0.08 states per eV and atom, with root-mean-square velocities of 1.15 and 1.61 × 10⁵ m/s. With one relaxation time, the current's spin polarisation is 1%, in favour of the minority spin.", "The remaining notes are on the crystal's structure and ground state.", "The crystal's relaxation moved far from the starting structure.", "The crystal's strongest bonds, judged by their lengths, formed layers before its relaxation, and now form a three-dimensional network.", "The magnetic order is undecided, since the lowest states are too close to rank with confidence.", "The Ru ions lie on a symmetry axis and, by a rough count from the net moment, may have their d level partly filled. Uniform strains that split it led to no clearly lower state, but no run started from a Jahn–Teller distortion that alternates from ion to ion. So r²SCAN+rVV10 could have missed a gap that needs such a distortion, or an order of the orbitals or charges.", "The ground state leaves out spin–orbit coupling, which is strong on Ru, and can change or remove the moments, and with them the order and any gap."]}, "run_times": {"this_property": ["r²SCAN+rVV10 single point with band energies, 9 runs (19 atoms, 432 k-points, spin-polarised): from 47 s (bands at 32 k-points) to 4.0 min (bands at 320 k-points) on 16 vCPUs, summing to 20 min.", "BoltzTraP2, band interpolation and Boltzmann transport, 4 runs (19 atoms): from 3 s (12 bands, 32 irreducible k-points) to 6 s (13 bands, 742 irreducible k-points) on 4 vCPUs (AMD EPYC), summing to 16 s.", "Together these used 5.3 vCPU-hours."]}}